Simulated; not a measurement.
{"formula": "Ba2CeInSe5", "space_group": "Cmc2_1", "property": "magnetic ground state among collinear orders", "method": {"name": "r²SCAN+rVV10", "program": "dft", "known_error": "On compounds of Ce, Yb and the actinides in our tests, it told rightly whether a magnet has a net moment or is an antiferromagnet in 29 of 41, and gave moments to 30 of 43 that have no magnetic order. Its competing phases and elements may have used any of our builds. Put on one zero, their energies agreed within 0.13 meV per atom in nine of ten, but about one magnetic run in fifty ended in another state."}, "notes": ["The moments are spins alone, and a site's is that within a sphere whose radius is about 0.4 of its atom's shortest bond.", "r²SCAN leaves the 4f electron of trivalent Ce at the Fermi level, which can make an insulator a metal. A partly filled 4f shell has several states in r²SCAN, and a calculation can end in one that is up to 0.1 eV per atom above the lowest.", "Beside the open 4f shell of trivalent Ce, Eu or Yb, the gap in r²SCAN+rVV10 usually opens at the 4f levels, and was 4 to 8 times too narrow in our tests on five oxides.", "The moment on Ce is the spin alone, without the orbital moment, which opposes the spin and is usually larger."], "caution": "Some of these results are doubtful; see the notes after them.", "structure": {"cell": {"a": 4.354, "b": 18.991, "c": 13.326}, "sites": [["Ba", "4a", 0, 0.1154, 0], ["Ba", "4a", 0, 0.1296, 0.3654], ["Ce", "4a", 0, 0.2095, 0.664], ["In", "4a", 0, 0.4494, 0.2452], ["Se", "4a", 0, 0.0458, 0.6338], ["Se", "4a", 0, 0.2911, 0.0171], ["Se", "4a", 0, 0.316, 0.3177], ["Se", "4a", 0, 0.3601, 0.6804], ["Se", "4a", 0, 0.4945, 0.9173]], "relaxed_in": "r²SCAN+rVV10", "starting_structure": "a calculated one from the Alexandria database"}, "values": {"magnetic_order": "ferromagnetic", "kind_of_order_is_decided_in_this_method": false, "net_moment_μB_per_formula_unit": 1.0, "magnetisation_T": 0.042, "site_moments_μB": {"Ce": 1.0}, "list_of_orders": [{"order": "spins opposed in all of the Ce–Ce pairs at 4.35 Å, half at 7.18 Å and half at 9.74 Å", "energy_meV_per_magnetic_atom": -1.5}, {"order": "spins opposed in none of the Ce–Ce pairs at 4.35 Å, half at 7.18 Å and none at 9.74 Å", "energy_meV_per_magnetic_atom": -1.1}, {"order": "spins opposed in none of the Ce–Ce pairs at 4.35 Å, all at 7.18 Å and none at 9.74 Å", "energy_meV_per_magnetic_atom": -0.8}, {"order": "spins opposed in none of the Ce–Ce pairs at 4.35 Å, none at 7.18 Å and all at 9.74 Å", "energy_meV_per_magnetic_atom": -0.8}, {"order": "parallel spins", "energy_meV_per_magnetic_atom": 0}]}, "ground_state": {"method": "r²SCAN+rVV10", "program": "dft", "energy_above_hull_meV_per_atom": 0}, "notes_on_the_results": {"notes": ["By their coarse meshes of k-points, the list's energies can be several meV off.", "The magnetic order is undecided, since the lowest states are too close to rank with confidence. One of them has opposed spins and no net moment, and the values are for another.", "No state is clearly lower than this one, of those found from eight collinear starts. The list's distances and energies, per Ce, are from rougher runs with fewer k-points, on the structure relaxed from parallel spins. With the full k-points, and relaxed only where that promised a gain, the best other state lies 0.1 meV per Ce lower. That is so slight that parallel spins are shown by convention. The list leaves out further states, from −0.7 up."]}}